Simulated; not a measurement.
{"formula": "CuZnGaSe3", "space_group": "Cm", "property": "second-order optical susceptibility", "method": {"name": "r²SCAN perturbation theory to third order, for the electrons at low frequency with the ions held", "program": "The DFT code, with our own scripts for the figures over directions", "known_error": "The error of these figures isn't known, since our tests against measurement counted no such run."}, "notes": ["The response has local fields but no excitons, and keeps r²SCAN's own gap, which is about 0.4 eV on its k-mesh, though a mesh can miss the band edges.", "Copper's filled 3d levels lie too high in r²SCAN, which often makes the gap far too narrow, so the electrons' response may be several times too large.", "The remaining notes are on the crystal's structure and ground state.", "r²SCAN puts Cu's and Ag's filled d levels too high, so such a compound's gap is typically 0.6 to 1.1 eV too narrow, and can close."], "caution": "Some of these results are doubtful; see the notes after them.", "values": {"powder_d_pm_per_V": null, "largest_d_with_pump_and_harmonic_polarised_alike_pm_per_V": null}, "structure": {"cell": {"a": 13.153, "b": 3.971, "c": 5.63, "beta": 115.33}, "sites": [["Cu", "2a", 0, 0, 0], ["Zn", "2a", 0.3358, 0, 0.3422], ["Ga", "2a", 0.6635, 0, 0.6838], ["Se", "2a", 0.1636, 0, 0.4212], ["Se", "2a", 0.4996, 0, 0.763], ["Se", "2a", 0.8347, 0, 0.0857]], "relaxed_in": "r²SCAN", "starting_structure": "a calculated one from the Materials Project"}, "ground_state": {"method": "r²SCAN", "program": "dft", "energy_above_hull_meV_per_atom": 15, "magnetic_order": "none"}, "notes_on_the_results": {"notes": ["This run failed a check, so its figures are only in these notes, as calculated, and aren't given as values. In r²SCAN the least direct gap is only 0.43 eV, under our limit of 0.7 eV, below which a response of third order depends strongly on the gap, and may not be converged.", "d = χ⁽²⁾/2 in pm/V, with x along a, y along b and z normal to both: d₁₁ = −52.7, d₁₃ = +45.7, d₃₁ = +38.4, d₃₃ = +33.9, d₃₂ = −33.4, d₁₂ = +1.82, and symmetry gives the rest.", "Kurtz and Perry's root mean square over orientations, as for a powder, is 47.3 pm/V. With the pump and its harmonic polarised alike, d reaches 92.7 pm/V, at θ = 33° from z and φ = 0° from x.", "The electrons' refractive index at low frequency is 2.909 for light polarised at θ = 58° from z and φ = 0° from x; 2.928 along b; 2.947 at θ = 32° from z and φ = 180° from x (x lies along a, and z is normal to a and b). Miller's ratio, the powder's d over the cube of the mean susceptibility of 7.57, is 0.109 pm/V. The run bounds its own numerical error at 0.18 pm/V in an entry of d."]}, "run_times": {"this_property": ["r²SCAN DFPT Raman tensors and χ⁽²⁾ with their ground state (6 atoms, 144 k-points, 968-point k-mesh for the density and further k-points of its own for the field's response): 17 min on 16 vCPUs (AMD EPYC)."]}}